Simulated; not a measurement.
{"formula": "Sr2Pt4Ga3Bi", "space_group": "P-4m2", "property": "Bader charges", "method": {"name": "r²SCAN, with Bader's analysis of the density", "program": "our DFT code", "known_error": "In our tests on over 100 crystals, our DFT code's and VASP's mean charges of an element differed by 0.01 e in the median, and by about 0.3 e at most, in perchlorates, where our DFT code's match a calculation with all the electrons."}, "notes": ["Sites are numbered by element in the order of the structure's list, and are given only where an element's atoms differ by 0.05 e or more.", "A Bader charge is not an oxidation state: in a salt it's usually smaller, and in an alloy it also counts how the atoms share the space.", "Our own script averages the atoms' charges, and gives any maximum of the density on a bond between two like atoms of a non-metal or metalloid to those atoms.", "Electrons between the atoms, as in an electride, count as an atom's unless the density has a maximum there.", "The values leave out spin–orbit coupling."], "values": {"mean_charges_e": {"Sr": 1.45, "Pt": -1.17, "Ga": 0.49, "Bi": 0.31}, "charges_of_unlike_sites_e": {"Pt1": -1.01, "Pt2": -1.02, "Pt3": -1.32, "Ga1": 0.37, "Ga2": 0.54}, "mean_basin_volumes_Å3": {"Sr": 18.3, "Pt": 26.3, "Ga": 15.3, "Bi": 23.9}}, "structure": {"cell": {"a": 4.518, "c": 10.359}, "sites": [["Sr", "2g", 0, 0.5, 0.2363], ["Pt", "1a", 0, 0, 0], ["Pt", "1b", 0.5, 0.5, 0], ["Pt", "2g", 0, 0.5, 0.6463], ["Ga", "1c", 0.5, 0.5, 0.5], ["Ga", "2g", 0, 0.5, 0.8862], ["Bi", "1d", 0, 0, 0.5]], "relaxed_in": "r²SCAN", "starting_structure": "a calculated one from the Alexandria database"}, "ground_state": {"method": "r²SCAN", "program": "our DFT code", "energy_above_hull_meV_per_atom": 85, "magnetic_order": "none"}, "run_times": {"this_property": ["Our DFT code, r²SCAN single point with Bader charges (10 atoms, 432 k-points): 65 s on 4 vCPUs (Intel Xeon)."]}}